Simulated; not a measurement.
{"material": "amorphous TaYO₄ on GaSb", "family": "amorphous insulators on silicon, germanium and other cubic channels", "design": {"channel": "GaSb", "host": "Y", "guest": "Ta", "share": 0.5, "nitrogen": 0}, "what": "one cell of amorphous TaYO₄", "formula": "Ta16Y16O64", "method": "Quenched from the melt with the learned potential PET-MAD, which also gave the vibrations, and relaxed with its cell in r²SCAN (our DFT code). The gap with vibrations is from one snapshot, so its difference from the gap at rest is noisy. A gap is at Γ. It passes over one filled level for every 20 anions, and up to as many empty ones that are spread over fewer than ten atoms. The optical permittivity is from r²SCAN in VASP.", "check_against_measurements": {"summary": "This method failed its check, against internal photoemission from one group on 12 channels and photoemission from seven groups on silicon. Between channels, a change in the insulator's conduction edge over the channel's valence edge was 0.68 eV off (root mean square), where 0.5 was allowed and predicting no change gives 0.70. A change of insulator was 0.69 eV off for electrons, against 0.64, and 0.87 for holes, against 0.92. Without silica, both were about twice as far off as predicting no change. Against internal photoemission, the conduction edges of insulators other than silica lay 0.5 eV too low on silicon, on average, and 0.5 eV too high on germanium. Barriers for holes were 0.7 eV too high on average, and Al₂O₃'s and HfO₂'s on silicon 0.9 to 2.3 eV too high. Nine of the alloy channels weren't compared, SiGe among them. The channel's gap, which the barrier for electrons subtracts, is unchecked, as are the density, the permittivity and the bonds.", "properties": {}}, "caveats": ["By our own rule, a cell is partly crystallised if its cations' strongest Bragg peak is over half a perfect crystal's. Glassy ones have 0.15 to 0.4 of it, and some lie between.", "The hybrid's gaps of these glasses can miss those of real films by about 2 eV either way. Silica's is 9.9 eV against a measured 8.9 (Afanas'ev and Stesmans, 2000)."], "quench_ps": 14.1, "partly_crystallised": false, "density_g_cm3": 6.734, "optical_permittivity_zz": 4.114, "gap_ev": {"r2scan": 4.169, "hse06": 5.121, "dielectric_dependent_pbe0": 5.827, "dielectric_dependent_pbe0_with_vibrations": 5.841}, "cations": {"Ta": {"anions_around": 6.062, "median_bond_angstrom": 1.99}, "Y": {"anions_around": 7.5, "median_bond_angstrom": 2.323}}, "largest_force_left_ev_angstrom": 0.025, "structure_from_learned_potential": {"lattice_angstrom": [[11.042, 0.0, 0.0], [0.0, 11.042, 0.0], [0.0, 0.0, 11.042]], "sites_fractional": [["Y", 0.2409, 0.2411, 0.7705], ["Ta", 0.2692, 0.0311, 0.3205], ["O", 0.6231, 0.5246, 0.8533], ["Ta", 0.0508, 0.3384, 0.5425], ["O", 0.7498, 0.6504, 0.6425], ["O", 0.1095, 0.4649, 0.6275], ["O", 0.4135, 0.3208, 0.2765], ["Ta", 0.7671, 0.1652, 0.5938], ["O", 0.173, 0.4207, 0.8618], ["Y", 0.9589, 0.521, 0.2866], ["O", 0.9365, 0.9294, 0.1545], ["O", 0.04, 0.2244, 0.7304], ["Ta", 0.7712, 0.256, 0.2808], ["O", 0.552, 0.5209, 0.626], ["O", 0.4627, 0.7472, 0.6026], ["O", 0.4293, 0.0795, 0.1981], ["O", 0.8734, 0.3168, 0.5616], ["O", 0.9073, 0.3176, 0.9227], ["O", 0.4282, 0.2641, 0.701], ["O", 0.9714, 0.5359, 0.8542], ["Ta", 0.5977, 0.5703, 0.03], ["O", 0.6286, 0.0621, 0.6172], ["Y", 0.5244, 0.1098, 0.7997], ["O", 0.7961, 0.4166, 0.3322], ["Y", 0.8117, 0.6621, 0.8376], ["O", 0.9738, 0.7184, 0.7089], ["Y", 0.8951, 0.9261, 0.3592], ["O", 0.3523, 0.131, 0.9267], ["O", 0.9816, 0.5498, 0.092], ["O", 0.1761, 0.368, 0.0689], ["Ta", 0.0039, 0.7637, 0.1253], ["Y", 0.0956, 0.0259, 0.5866], ["Y", 0.7298, 0.468, 0.5247], ["Y", 0.4768, 0.261, 0.48], ["O", 0.9179, 0.7636, 0.9791], ["O", 0.6034, 0.0349, 0.9676], ["O", 0.7351, 0.846, 0.8142], ["Y", 0.1394, 0.6126, 0.7649], ["O", 0.3646, 0.5084, 0.7401], ["O", 0.2502, 0.0283, 0.7239], ["O", 0.1934, 0.6236, 0.9702], ["Ta", 0.5299, 0.4083, 0.7631], ["Ta", 0.2964, 0.4892, 0.991], ["Y", 0.2219, 0.9671, 0.9194], ["O", 0.8963, 0.2962, 0.1512], ["O", 0.7184, 0.4381, 0.0457], ["O", 0.689, 0.7033, 0.0133], ["Ta", 0.8946, 0.7196, 0.5604], ["O", 0.5538, 0.5595, 0.1967], ["O", 0.0055, 0.9816, 0.7788], ["O", 0.6452, 0.3224, 0.6493], ["O", 0.7788, 0.8379, 0.5], ["O", 0.3588, 0.4287, 0.4912], ["Y", 0.2973, 0.7316, 0.1247], ["Y", 0.3427, 0.2374, 0.1042], ["O", 0.8696, 0.1189, 0.3], ["O", 0.4183, 0.3779, 0.9336], ["O", 0.5719, 0.4441, 0.4053], ["O", 0.3913, 0.8785, 0.0244], ["O", 0.4701, 0.9275, 0.7453], ["O", 0.1035, 0.012, 0.3683], ["Ta", 0.3906, 0.574, 0.578], ["Y", 0.0081, 0.123, 0.1476], ["Y", 0.6377, 0.8488, 0.6484], ["Y", 0.2016, 0.7513, 0.4123], ["O", 0.8896, 0.0638, 0.5387], ["O", 0.6652, 0.2222, 0.1488], ["O", 0.6811, 0.2151, 0.4289], ["O", 0.257, 0.9086, 0.5238], ["O", 0.8455, 0.1067, 0.9928], ["O", 0.6267, 0.2786, 0.8831], ["O", 0.1299, 0.682, 0.2376], ["O", 0.2047, 0.1287, 0.1906], ["O", 0.3229, 0.5168, 0.1631], ["O", 0.02, 0.82, 0.4847], ["Ta", 0.439, 0.4873, 0.3077], ["Ta", 0.9575, 0.1264, 0.8417], ["Ta", 0.5107, 0.9743, 0.0946], ["O", 0.9097, 0.5742, 0.4776], ["O", 0.3649, 0.1091, 0.4314], ["O", 0.1458, 0.8534, 0.069], ["O", 0.8002, 0.1515, 0.7611], ["O", 0.0921, 0.1278, 0.9581], ["O", 0.6386, 0.8979, 0.1649], ["O", 0.0624, 0.3843, 0.3829], ["Ta", 0.75, 0.2759, 0.0016], ["Ta", 0.333, 0.8569, 0.6704], ["O", 0.2419, 0.7992, 0.8], ["Ta", 0.0262, 0.4335, 0.9759], ["O", 0.1684, 0.2148, 0.5532], ["Y", 0.7726, 0.9079, 0.0034], ["O", 0.4334, 0.6156, 0.9907], ["O", 0.3704, 0.63, 0.3914], ["O", 0.9017, 0.7293, 0.2617], ["O", 0.2457, 0.6774, 0.599], ["O", 0.3111, 0.8689, 0.2814]]}, "structure_after_r2scan": {"lattice_angstrom": [[11.042, 0.41, -0.282], [0.41, 10.496, -0.316], [-0.282, -0.316, 11.397]], "sites_fractional": [["Y", 0.2974, 0.244, 0.8267], ["Ta", 0.2702, 0.0427, 0.3351], ["O", 0.6253, 0.526, 0.8661], ["Ta", 0.0028, 0.3803, 0.492], ["O", 0.7668, 0.6301, 0.6351], ["O", 0.0378, 0.5327, 0.5813], ["O", 0.5091, 0.3245, 0.2488], ["Ta", 0.7772, 0.1521, 0.5775], ["O", 0.2039, 0.4614, 0.8354], ["Y", 0.873, 0.5017, 0.2339], ["O", 0.9465, 0.9272, 0.1701], ["O", 0.0774, 0.2571, 0.8278], ["Ta", 0.6952, 0.2418, 0.2751], ["O", 0.5527, 0.5521, 0.6649], ["O", 0.426, 0.7526, 0.5798], ["O", 0.4162, 0.0853, 0.2377], ["O", 0.8577, 0.3111, 0.5347], ["O", 0.8998, 0.321, 0.9473], ["O", 0.4752, 0.2083, 0.7386], ["O", 0.9777, 0.5384, 0.8293], ["Ta", 0.6003, 0.599, 0.0201], ["O", 0.6448, 0.0492, 0.5908], ["Y", 0.6341, 0.0614, 0.7968], ["O", 0.6971, 0.4237, 0.3174], ["Y", 0.8187, 0.6887, 0.8236], ["O", 0.9664, 0.7457, 0.6943], ["Y", 0.873, 0.8997, 0.3494], ["O", 0.3555, 0.1268, 0.9974], ["O", 0.9893, 0.5173, 0.0757], ["O", 0.2038, 0.3583, 0.0178], ["Ta", 0.0268, 0.749, 0.1177], ["Y", 0.0961, 0.0581, 0.5934], ["Y", 0.6975, 0.4674, 0.5234], ["Y", 0.4832, 0.2167, 0.5426], ["O", 0.9314, 0.7754, 0.9731], ["O", 0.594, 0.9942, 0.9648], ["O", 0.7241, 0.8624, 0.7726], ["Y", 0.1349, 0.631, 0.7381], ["O", 0.3926, 0.409, 0.6552], ["O", 0.2646, 0.0506, 0.7425], ["O", 0.177, 0.6366, 0.0048], ["Ta", 0.5404, 0.3955, 0.7646], ["Ta", 0.3046, 0.5082, 0.9831], ["Y", 0.2209, 0.9629, 0.9543], ["O", 0.8401, 0.2859, 0.1751], ["O", 0.7079, 0.4564, 0.0727], ["O", 0.696, 0.7269, 0.9977], ["Ta", 0.9035, 0.6871, 0.5439], ["O", 0.5493, 0.6183, 0.1891], ["O", 0.0445, 0.0014, 0.7853], ["O", 0.6514, 0.3152, 0.6491], ["O", 0.7755, 0.8059, 0.4818], ["O", 0.4856, 0.4057, 0.4592], ["Y", 0.3187, 0.7307, 0.1632], ["Y", 0.3325, 0.2672, 0.1525], ["O", 0.8191, 0.1054, 0.2995], ["O", 0.4267, 0.3944, 0.8997], ["O", 0.57, 0.6105, 0.4401], ["O", 0.3957, 0.8796, 0.0628], ["O", 0.4918, 0.9336, 0.72], ["O", 0.1033, 0.0241, 0.371], ["Ta", 0.4165, 0.5602, 0.5505], ["Y", 0.0018, 0.1339, 0.2107], ["Y", 0.6246, 0.8051, 0.605], ["Y", 0.2025, 0.7373, 0.4229], ["O", 0.9014, 0.0394, 0.5236], ["O", 0.6397, 0.1864, 0.1148], ["O", 0.6556, 0.2102, 0.4339], ["O", 0.2152, 0.8913, 0.5626], ["O", 0.8184, 0.0986, 0.963], ["O", 0.6454, 0.2802, 0.8816], ["O", 0.1423, 0.6848, 0.2396], ["O", 0.1951, 0.1725, 0.2327], ["O", 0.3553, 0.4885, 0.1485], ["O", 0.0079, 0.7725, 0.4498], ["Ta", 0.5026, 0.5037, 0.3027], ["Ta", 0.9691, 0.1333, 0.871], ["Ta", 0.5032, 0.0033, 0.1001], ["O", 0.8678, 0.5392, 0.434], ["O", 0.331, 0.1084, 0.4766], ["O", 0.1596, 0.863, 0.0957], ["O", 0.8303, 0.1485, 0.7376], ["O", 0.0597, 0.0996, 0.0135], ["O", 0.637, 0.9295, 0.1839], ["O", 0.0144, 0.3583, 0.33], ["Ta", 0.7479, 0.2751, 0.015], ["Ta", 0.3354, 0.882, 0.6895], ["O", 0.2662, 0.7966, 0.8064], ["Ta", 0.0429, 0.4259, 0.9372], ["O", 0.1101, 0.2586, 0.5567], ["Y", 0.7767, 0.9127, 0.0463], ["O", 0.4263, 0.6344, 0.9858], ["O", 0.3551, 0.5877, 0.3678], ["O", 0.8907, 0.7134, 0.216], ["O", 0.2509, 0.611, 0.5799], ["O", 0.3155, 0.865, 0.3204]]}, "run_times": ["r²SCAN and HSE06 on the channel's crystal in our DFT code (8 atoms): 64 s on 16 vCPUs (AMD EPYC).", "melt, quench and vibrations of the glass with PET-MAD, 6 runs (96 atoms): 1,339 to 1,531 s each on 4 vCPUs (AMD EPYC).", "r²SCAN relaxation of the glass in our DFT code, 6 runs (96 atoms): 94 to 526 s each on 16 vCPUs (AMD EPYC, Intel Xeon).", "levels of the glass in our DFT code, once with HSE06 and twice with dielectric-dependent PBE0, 6 runs (96 atoms): 187 to 313 s each on 16 vCPUs (AMD EPYC, Intel Xeon).", "melt and quench of the insulator on the channel with PET-MAD, 10 runs (250 atoms): 611 to 1,445 s each on 16 vCPUs (AMD EPYC, Intel Xeon).", "r²SCAN relaxation of the stack in our DFT code, 10 runs (250 atoms): 317 to 1,042 s each on 16 vCPUs (AMD EPYC, Intel Xeon)."]}